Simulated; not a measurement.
{"formula": "Pd6Sn2S", "space_group": "P-62m", "property": "optical response and colour of a metal", "method": {"name": "r²SCAN", "program": "dft", "known_error": "In our tests on 21 metals, its reflectance near 633 nm missed the measured one by 4 percentage points in the median, but by 19 to 28 in copper, TiN and AuAl₂, and in an earlier test by 38 in VN."}, "notes": ["The spectrum is that of independent particles, without local fields or spin–orbit coupling. The free electrons' damping isn't calculated, but taken as 0.1 eV. The transitions between bands are smeared by 0.1 eV, and their lifetimes, which would smooth peaks and dips, are left out.", "A reflectance is a flat surface's at normal incidence, and the colour is that of its mirror reflection in daylight. They and ε are means over polarisations. The film is free-standing and has that mean ε, and the sunlight is AM1.5G. The sphere is far smaller than the wavelength, and a value for a range is a mean over photon energy.", "The lowest plasmon is taken as the first energy at which ε₁ rises through zero with an ε₂ under 2, or under 5 if that zero is sharp. The strongest peak of energy loss can lie far higher. Over 8 eV ε₁ often grazes zero, so the plasmon can be many eV wide, and another zero could have counted. Its energy hasn't been tested against measurement."], "values": {"unscreened_plasma_energy_of_free_electrons_eV": 3.9, "least_unscreened_plasma_energy_over_polarisations_eV": 3.84, "polarisation_of_plasmon_and_onset": "none, as they are those of the mean ε", "lowest_plasmon_eV": 13.76, "interband_onset_eV": null, "reflectance_percent": {"450 nm": 50, "550 nm": 56, "633 nm": 57, "650 nm": 59}, "permittivity_at_633_nm": {"ε1": -4.8, "ε2": 16}, "interband_ε2": {"0.5 eV": 85, "0.75 eV": 54, "1 eV": 45, "1.25 eV": 33, "1.5 eV": 28, "2 eV": 16, "3 eV": 10, "5 eV": 5.5}, "plasmonic_quality_−ε1/ε2_at_633_nm": 0.31, "colour_CIELAB": {"L*": 79, "a*": -1, "b*": 5, "C*": 5}, "sunlight_absorbed_by_an_opaque_piece_percent": 39, "daylight_through_a_10_nm_film_percent": 28, "width_of_hyperbolic_range_eV": 0.0, "absorption_of_a_small_sphere_in_water_um2_per_um3": {"400 to 700 nm": 20, "700 to 1350 nm": 4.7}, "mean_interband_ε2_from_800_to_2500_nm": 47}, "structure": {"cell": {"a": 7.203, "c": 3.256}, "sites": [["Pd", "3f", 0.2676, 0, 0], ["Pd", "3g", 0.6159, 0, 0.5], ["Sn", "2c", "1/3", "2/3", 0], ["S", "1b", 0, 0, 0.5]], "relaxed_in": "r²SCAN", "starting_structure": "a calculated one from the Alexandria database"}, "ground_state": {"method": "r²SCAN", "program": "dft", "energy_above_hull_meV_per_atom": 96, "magnetic_order": "none"}, "notes_on_the_results": {"notes": ["The free electrons' plasma energy is 3.90 eV (3.8 across c and 4.0 along c). The mean ε₁ first rises through zero at 0.43 eV, but with an ε₂ of 91 that is too damped to count as a plasmon. The lowest zero that is sharp, or has little loss, is the plasmon at 13.76 eV.", "Up to 8 eV, the mean ε₂ of the transitions between bands has a local peak of 89 at 0.6 eV. It is already over 1 at 0.3 eV, the lowest energy that is looked at, so no onset is given. A clear window, in which it stays under 1 just above the plasmon, is looked for only where the plasmon lies under 5 eV.", "The absorption of a small sphere of it in water has no strong, clear peak between 0.5 and 5 eV, but rises to 66 μm² per μm³ by 5 eV. The sphere's plasmon needs ε₁ near −3.5 and a small ε₂.", "From 3.21 eV to 5.08 eV, ε₁ is negative for one polarisation and positive for another, and that is the widest of several such stretches. But to count as hyperbolic it has to be larger in size than ε₂ in both, and no such range is 0.05 eV wide. Within that stretch it comes nearest at 4.73 eV, where ε is −1.3 + 6.0i across c and 1.2 + 5.9i along c."]}, "run_times": {"this_property": ["r²SCAN single point with independent-particle optics (9 atoms, 468 k-points, 148 bands, k·p interpolation between the k-points): 2.5 min on 4 vCPUs (Intel Xeon)."]}}